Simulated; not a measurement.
{"formula": "La5Si5I3", "space_group": "C2/m", "property": "orbital make-up of the electronic states", "method": {"name": "r²SCAN+rVV10, with Löwdin's projections of the states", "program": "our DFT code", "known_error": "In our tests on 61 crystals, our DFT code and VASP agreed within 0.05 eV on a centre and 1 point on a share nine times in ten, but another choice of orbitals often changes a share by 10 to 60% of itself, and typically moves a centre by 0.1 eV, or by 0.3 for an early metal's d and 0.7 for a metal's p."}, "notes": ["Our DFT code projects the states on free atoms' orbitals, made orthogonal by Löwdin's method, and our own script averages over energy, so counts and shares are approximate.", "A shell's centre is the mean energy of the middle 80% of its filled states, over all its element's atoms, and its marks are the means around their 10% and 90% points. Its count includes its share of the bonds, so a formally empty shell has one too.", "Energies are from the Fermi level, and states are counted down to −12 eV, or −17 for La 5d, Si 3p and I 5p. A shell may have gaps between its marks, so its centre is a mean and needn't be a level. Weight in a distant band can pull a mark far out, and the centre too.", "Densities of states are of both spins, and are converged to about 5%, except beside narrow peaks and in dips. Those at the Fermi level are averaged over about 0.1 eV, so beside a steep edge they take in its tail.", "The rest of the states lies in shells that aren't named, such as most elements' outer s, or in no orbital, as between the atoms. Most metals' empty p shells aren't projected on, so their neighbours' counts and shares take in part of that weight.", "The d shell of La is wide enough to take in part of the neighbours' states, so its weight in the filled states and at the Fermi level can be too high.", "The f shell of La is empty in the free atom, so its count is mixed in from other states, and its weight in the filled states and at the Fermi level depends much on the projection.", "These states are calculated without spin–orbit coupling, which would split I 5p."], "structure": {"cell": {"a": 24.085, "b": 4.268, "c": 15.749, "beta": 110.39}, "sites": [["La", "4i", 0.0171, 0, 0.2904], ["La", "4i", 0.0859, 0, 0.5631], ["La", "4i", 0.1637, 0, 0.8344], ["La", "4i", 0.262, 0, 0.6705], ["La", "4i", 0.3386, 0, 0.9421], ["Si", "4i", 0.2407, 0, 0.1892], ["Si", "4i", 0.2502, 0, 0.039], ["Si", "4i", 0.3279, 0, 0.318], ["Si", "4i", 0.4244, 0, 0.2934], ["Si", "4i", 0.4915, 0, 0.5731], ["I", "4i", 0.0597, 0, 0.9338], ["I", "4i", 0.1728, 0, 0.437], ["I", "4i", 0.4093, 0, 0.7957]], "relaxed_in": "r²SCAN+rVV10", "starting_structure": "a calculated one from the Materials Project"}, "values": {"filled_shells": {"La 5d": {"electrons_per_atom": 2.2, "centre_eV": -2.7, "lower_mark_eV": null, "upper_mark_eV": -0.3}, "La 4f": {"electrons_per_atom": 0.2, "centre_eV": -2.09, "lower_mark_eV": -5.3, "upper_mark_eV": -0.2}, "Si 3p": {"electrons_per_atom": 2.8, "centre_eV": -2.9, "lower_mark_eV": -6.8, "upper_mark_eV": -1.3}, "I 5p": {"electrons_per_atom": 5.2, "centre_eV": -4.44, "lower_mark_eV": -5.3, "upper_mark_eV": -3.4}}, "states_at_the_fermi_level_per_eV_per_atom": 0.34, "mean_states_per_eV_per_atom_in_ranges_from_the_fermi_level": {"−1.5 to 0 eV": 0.31, "−0.3 to 0 eV": 0.44, "0 to 0.3 eV": 0.3, "0 to 1.5 eV": 0.69}, "shares_at_the_fermi_level_percent": {"La 5d": 59, "Si 3p": 21, "La 4f": 10, "I 5p": 2, "the rest": 7}, "states_at_the_fermi_level_per_eV_per_atom_of_its_element": {"La 5d": 0.53, "La 4f": 0.09, "Si 3p": 0.18, "I 5p": 0.033}}, "ground_state": {"method": "r²SCAN+rVV10", "program": "our DFT code", "energy_above_hull_meV_per_atom": 0, "magnetic_order": "none"}, "notes_on_the_results": {"notes": ["Part of La 5d lies far down, among the s bands, which pull its lower mark down to −7.6 eV, so that isn't given as a value.", "Within 1.5 eV of the Fermi level the density of states, per eV and atom and averaged over about 0.1 eV, is highest (2.46) at the upper end of that range. Within 1.5 eV of the Fermi level it is lowest (0.22) at −0.70 eV."]}, "run_times": {"this_property": ["Our DFT code, r²SCAN+rVV10 single point with density of states (26 atoms, 243 k-points, 1,280-point k-mesh for the density of states): 8.5 min on 16 vCPUs (AMD EPYC)."]}}